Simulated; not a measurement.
{"formula": "Mo2Pd5Pt5", "space_group": "C2/m", "property": "optical response and colour of a metal", "method": {"name": "r²SCAN", "program": "dft", "known_error": "In our tests on 21 metals, its reflectance near 633 nm missed the measured one by 4 percentage points in the median, but by 19 to 28 in copper, TiN and AuAl₂, and in an earlier test by 38 in VN."}, "notes": ["The spectrum is that of independent particles, without local fields or spin–orbit coupling. The free electrons' damping isn't calculated, but taken as 0.1 eV. The transitions between bands are smeared by 0.1 eV, and their lifetimes, which would smooth peaks and dips, are left out.", "A reflectance is a flat surface's at normal incidence, and the colour is that of its mirror reflection in daylight. They and ε are means over polarisations. The film is free-standing and has that mean ε, and the sunlight is AM1.5G. The sphere is far smaller than the wavelength, and a value for a range is a mean over photon energy.", "The lowest plasmon is taken as the first energy at which ε₁ rises through zero with an ε₂ under 2, or under 5 if that zero is sharp."], "values": {"unscreened_plasma_energy_of_free_electrons_eV": 2.74, "least_unscreened_plasma_energy_over_polarisations_eV": 2.47, "polarisation_of_plasmon_and_onset": "in the direction in which the crystal conducts best", "lowest_plasmon_eV": null, "interband_onset_eV": null, "reflectance_percent": {"450 nm": 70, "550 nm": 71, "633 nm": 71, "650 nm": 71}, "permittivity_at_633_nm": {"ε1": -14, "ε2": 47}, "interband_ε2": {"0.5 eV": 123, "0.75 eV": 97, "1 eV": 74, "1.25 eV": 63, "1.5 eV": 57, "2 eV": 45, "3 eV": 20, "5 eV": 5.7}, "plasmonic_quality_−ε1/ε2_at_633_nm": 0.3, "colour_CIELAB": {"L*": 88, "a*": 0, "b*": 1, "C*": 1}, "sunlight_absorbed_by_an_opaque_piece_percent": 29, "daylight_through_a_10_nm_film_percent": 9, "width_of_hyperbolic_range_eV": 0.0, "absorption_of_a_small_sphere_in_water_um2_per_um3": {"400 to 700 nm": 7.8, "700 to 1350 nm": 2.3}, "mean_interband_ε2_from_800_to_2500_nm": 80}, "structure": {"cell": {"a": 11.773, "b": 3.9, "c": 8.767, "beta": 116.18}, "sites": [["Mo", "4i", 0.0855, 0, 0.755], ["Pd", "2a", 0, 0, 0], ["Pd", "4i", 0.1633, 0, 0.5017], ["Pd", "4i", 0.2549, 0, 0.2537], ["Pt", "2d", 0, 0.5, 0.5], ["Pt", "4i", 0.3318, 0, 0.0003], ["Pt", "4i", 0.4263, 0, 0.7506]], "relaxed_in": "r²SCAN", "starting_structure": "a calculated one from the Alexandria database"}, "ground_state": {"method": "r²SCAN", "program": "dft", "energy_above_hull_meV_per_atom": 26, "magnetic_order": "none"}, "notes_on_the_results": {"notes": ["The free electrons' plasma energy is 2.74 eV (3.0 along b, 2.8 at 22° from a and 2.5 at 48° from c). The plasmon is given for light polarised in the direction in which the crystal conducts best. That polarisation's ε₁ first rises through zero at 0.36 eV, but with an ε₂ of 149 that is too damped to count as a plasmon. That polarisation has no plasmon up to 24 eV.", "For light polarised in the direction in which the crystal conducts best, the ε₂ of the transitions between bands is already over 1 at 0.3 eV, the lowest energy that is looked at, so no onset is given.", "At 633 nm, depending on the polarisation, the reflectance runs from 69 to 73%, a contrast of 4 points.", "The absorption of a small sphere of it in water has no strong, clear peak between 0.5 and 5 eV, but rises to 90 μm² per μm³ by 5 eV. The sphere's plasmon needs ε₁ near −3.5 and a small ε₂.", "From 0.74 eV to 1.74 eV, ε₁ is negative for one polarisation and positive for another, and that is the widest of several such stretches. But to count as hyperbolic it has to be larger in size than ε₂ in both, and no such range is 0.05 eV wide. Within that stretch it comes nearest at 1.33 eV, where ε is −12 + 63i perpendicular to the ab plane and 13 + 64i along a."]}, "run_times": {"this_property": ["r²SCAN single point with independent-particle optics (12 atoms, 400 k-points, 221 bands, k·p interpolation between the k-points): 3.1 min on 16 vCPUs (Intel Xeon)."]}}